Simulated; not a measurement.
{"material": "HfO2 with S on 3.12% of the anion sites, stress-free", "wanted": "its permittivity, stiffness and piezoelectric constants", "series": ["Fluorite oxides with 2 S on anion sites, in a cell of 32 formula units, stress-free: the host changes", "HfO2 with n S on anion sites, in a cell of 32 formula units, stress-free: the number n changes"], "method": "Plane-wave PAW DFT in our DFT code, at 0 K, in a neutral periodic cell of 32 formula units, Hf32O62S2, with a smooth cutoff centred at 570 eV (510 in HSE06). Structures were searched with the learned potential PET-MAD, and relaxed on the forces of r²SCAN+rVV10. Vacancies and guest anions are on the lowest sites that a search of each stress-free phase found. The search for the tetragonal phase leans against forms in which Hf and Zr lose their eighth bond, so such a form can lie lower. The cell's edges are relaxed and its angles held, but for the monoclinic one. Values in r²SCAN, PBEsol, LDA and HSE06 are each relaxed again in that functional, on its own lattice. Gaps are between the last filled and the first empty level on four k-points that include Γ, after a search for lower electronic states. Optical permittivities and Born charges are by perturbation theory, on k-points that our DFT code refines. The ions' harmonic response, the stiffness and the Berry phases are by finite differences on the k-point (¼, ¼, ¼), and in HSE06 on those four points.", "definitions": "Permittivities are relative and at fixed strain, stiffnesses are at fixed field, and piezoelectric constants are the proper ones. All are those of one domain, with no part from moving walls, hopping defects or a change of phase. Axes 1, 2 and 3 are x, y and z, which lie along or near each cell's a, b and c. In the polar phase a is the long axis, and c points along the polarisation as counted from the fluorite structure. The tetragonal phase has a cell like the fluorite's, and its fourfold axis is that of its largest shift, which is usually a. d33f is along c, with the plane across it clamped. A mean is a third of the trace. The effective polar frequency is that at which one vibration with all the Born charges' strength would give the ions' part of the permittivity. The shifts are means along axis 3, for a field or a strain along it, and linearity is tested only there. Coordinations are Hoppe's effective ones.", "known_errors": ["Mean errors of r²SCAN+rVV10 against measurements at room temperature, with marks that were set beforehand: monoclinic and polar fluorites' static permittivity, 17% on 4 values (mark 25%); bulk yttria-stabilised zirconia's static permittivity, 21% on 4 values (mark 20%) and 44% on 1 change with doping, which misses; doped tetragonal and cubic films' static permittivity, 41% on 6 values (mark 25%), which misses; yttria-stabilised zirconia's optical permittivity, 9% on 1 value (mark 10%).", "For HfO2 and its alloys alone, the sizes were off by these amounts: static permittivity −31 to +145% (8 values).", "For ZrO2 and its alloys alone, the sizes were off by these amounts: static permittivity −11 to +27% (6 values); optical permittivity +9% (1 value).", "Laboratories differ by up to about half on these permittivities. Stiffnesses, piezoelectric constants, strained films and uncompensated vacancies weren't checked against measurements.", "Against denser k-meshes, in one or two doped cells, the semilocal permittivities, stiffnesses and e33 moved by 0.2% at most, and the shears' e by under 2%, but the one k-point splits tetragonal HfO2's two equal principal values by up to 6%.", "In 16 polar cells VASP, along our DFT code's patterns of shifts, differed on average by 2.9% in the ions' part of ε33, 3.7% in e33 and 0.6% in C33.", "In 3 doped hafnias, the standard deviation between two or three quasi-random arrangements was 0 to 2% in the monoclinic phase's mean static permittivity, 1 to 5% in the polar one's, 18 to 39% in the tetragonal one's and 7 to 43% in e33.", "In 5 doped zirconias, the standard deviation between two or three quasi-random arrangements was 0 to 1% in the monoclinic phase's mean static permittivity, 1 to 10% in the polar one's, 2 to 7% in the tetragonal one's and 3 to 32% in e33."], "doubts": ["Some of these results are doubtful; see the notes after them."], "phases": {"polar orthorhombic (Pca2₁)": {"mean_static_permittivity": {"r²SCAN+rVV10": 21.9, "r²SCAN": 22.7, "PBEsol": 23.2, "LDA": 21.9, "HSE06": 21.7}, "static_permittivity_11_22_33": {"r²SCAN+rVV10": [19.8, 23.3, 22.8], "r²SCAN": [20.4, 24.2, 23.4], "PBEsol": [21.0, 25.2, 23.3], "LDA": [20.0, 23.9, 21.9], "HSE06": [19.5, 23.1, 22.6]}, "mean_optical_permittivity": {"r²SCAN+rVV10": 4.93, "r²SCAN": 4.91, "PBEsol": 5.37, "LDA": 5.4, "HSE06": 4.6}, "e33_C_per_m2": {"r²SCAN+rVV10": -1.53, "r²SCAN": -1.41, "PBEsol": -1.45, "LDA": -1.59, "HSE06": -1.44}, "e31_C_per_m2": {"r²SCAN+rVV10": -1.38, "r²SCAN": -1.64, "PBEsol": -1.34, "LDA": -1.1, "HSE06": -1.68}, "e32_C_per_m2": {"r²SCAN+rVV10": -1.49, "r²SCAN": -1.52, "PBEsol": -1.41, "LDA": -1.35, "HSE06": -1.46}, "e15_C_per_m2": {"r²SCAN+rVV10": -0.2, "r²SCAN": -0.25, "PBEsol": -0.19, "LDA": -0.14, "HSE06": -0.27}, "e24_C_per_m2": {"r²SCAN+rVV10": 0.66, "r²SCAN": 0.67, "PBEsol": 0.7, "LDA": 0.7, "HSE06": 0.59}, "d33_pm_per_V": {"r²SCAN+rVV10": -2.9, "r²SCAN": -2.3, "PBEsol": -2.8, "LDA": -3.4, "HSE06": -2.4}, "d31_pm_per_V": {"r²SCAN+rVV10": -1.7, "r²SCAN": -2.8, "PBEsol": -1.8, "LDA": -0.7, "HSE06": -3.1}, "d32_pm_per_V": {"r²SCAN+rVV10": -2.2, "r²SCAN": -2.1, "PBEsol": -2.1, "LDA": -2.0, "HSE06": -1.8}, "d15_pm_per_V": {"r²SCAN+rVV10": -2.0, "r²SCAN": -2.7, "PBEsol": -2.1, "LDA": -1.4, "HSE06": -3.0}, "d24_pm_per_V": {"r²SCAN+rVV10": 7.8, "r²SCAN": 8.0, "PBEsol": 8.8, "LDA": 8.4, "HSE06": 6.7}, "d33f_pm_per_V": {"r²SCAN+rVV10": -4.18, "r²SCAN": -3.81, "PBEsol": -4.1, "LDA": -4.37, "HSE06": -3.84}, "C11_C22_C33_GPa": {"r²SCAN+rVV10": [404, 385, 368], "r²SCAN": [382, 383, 370], "PBEsol": [384, 367, 353], "LDA": [417, 385, 365], "HSE06": [375, 389, 375]}, "C23_C13_C12_GPa": {"r²SCAN+rVV10": [131, 116, 165], "r²SCAN": [128, 107, 153], "PBEsol": [128, 115, 160], "LDA": [137, 130, 180], "HSE06": [127, 103, 149]}, "C44_C55_C66_GPa": {"r²SCAN+rVV10": [85, 98, 138], "r²SCAN": [84, 92, 133], "PBEsol": [80, 91, 130], "LDA": [84, 100, 140], "HSE06": [87, 91, 132]}, "Hill_bulk_and_shear_moduli_GPa": {"r²SCAN+rVV10": [220, 112], "r²SCAN": [212, 110], "PBEsol": [212, 105], "LDA": [228, 111], "HSE06": [211, 111]}, "gap_eV": {"r²SCAN+rVV10": 3.32, "r²SCAN": 3.32, "PBEsol": 2.83, "LDA": 2.73, "HSE06": 4.16}, "lattice_constants_A": {"r²SCAN+rVV10": [5.262, 5.054, 5.057], "r²SCAN": [5.277, 5.068, 5.075], "PBEsol": [5.259, 5.054, 5.054], "LDA": [5.214, 5.013, 5.007], "HSE06": [5.274, 5.073, 5.077]}, "what_explains_them_in_r²SCAN+rVV10": {"volume_per_cation_site_A3": 33.63, "density_g_per_cm3": 10.444, "by_element": {"Hf": {"coordination": 6.7, "bond_A": 2.14, "bader_charge_e": 2.71, "mean_born_charge_e": 5.21, "shift_against_O_pm_per_MV_per_cm": 0.72, "shift_against_O_pm_per_percent_of_strain": -1.02}, "O": {"coordination": 3.4, "bond_A": 2.135, "bader_charge_e": -1.36, "mean_born_charge_e": -2.63}, "S": {"coordination": 3.3, "bond_A": 2.459, "bader_charge_e": -1.15, "mean_born_charge_e": -1.89, "shift_against_O_pm_per_MV_per_cm": -0.47, "shift_against_O_pm_per_percent_of_strain": 1.66}}, "largest_shear_stress_that_the_held_shape_leaves_GPa": 0.8, "anions'_mean_polar_shift_A": 0.321, "vacancies'_and_guest_anions'_sites": [{"what": "S", "bonded_sites": ["Hf", "Hf", "Hf"]}, {"what": "S", "bonded_sites": ["Hf", "Hf", "Hf"]}], "effective_polar_frequency_per_cm": 301, "ions'_part_of_the_permittivity_33": {"linear": 18.0, "between fields of ±1 MV/cm": 18.0}, "with_the_ions_clamped": {"e33_C_per_m2": 0.57, "C33_GPa": 428}, "ions'_part_of_e33_C_per_m2": {"linear": -2.1, "between strains of ±0.5%": -2.11}}}, "tetragonal (P4₂/nmc)": {"mean_static_permittivity": {"r²SCAN+rVV10": 28.5, "r²SCAN": 30.9, "PBEsol": 30.5, "LDA": 28.2, "HSE06": 30.4}, "static_permittivity's_principal_values": {"r²SCAN+rVV10": [23.2, 28.9, 33.6], "r²SCAN": [23.7, 30.7, 38.3], "PBEsol": [24.9, 30.8, 35.7], "LDA": [23.7, 28.7, 32.3], "HSE06": [23.0, 29.4, 38.9]}, "mean_optical_permittivity": {"r²SCAN+rVV10": 4.9, "r²SCAN": 4.87, "PBEsol": 5.33, "LDA": 5.37, "HSE06": 4.56}, "Hill_bulk_and_shear_moduli_GPa": {"r²SCAN+rVV10": [219, 83]}, "gap_eV": {"r²SCAN+rVV10": 3.91, "r²SCAN": 3.94, "PBEsol": 3.38, "LDA": 3.27, "HSE06": 4.94}, "lattice_constants_A": {"r²SCAN+rVV10": [5.2, 5.107, 5.114], "r²SCAN": [5.218, 5.119, 5.127], "PBEsol": [5.195, 5.104, 5.112], "LDA": [5.144, 5.061, 5.069], "HSE06": [5.224, 5.117, 5.131]}, "share_of_Hf_and_Zr_with_eight_bonds_of_those_that_vacancies_allow": {"r²SCAN+rVV10": 0.31, "r²SCAN": 0.31, "PBEsol": 0.31, "LDA": 0.31, "HSE06": 0.28}, "what_explains_them_in_r²SCAN+rVV10": {"volume_per_cation_site_A3": 33.95, "density_g_per_cm3": 10.344, "by_element": {"Hf": {"coordination": 6.6, "bond_A": 2.139, "bader_charge_e": 2.72, "mean_born_charge_e": 5.24, "shift_against_O_pm_per_MV_per_cm": 1.06}, "O": {"coordination": 3.4, "bond_A": 2.139, "bader_charge_e": -1.37, "mean_born_charge_e": -2.64}, "S": {"coordination": 3.9, "bond_A": 2.55, "bader_charge_e": -1.19, "mean_born_charge_e": -1.93, "shift_against_O_pm_per_MV_per_cm": 0.32}}, "largest_shear_stress_that_the_held_shape_leaves_GPa": 1.1, "anions'_mean_tetragonal_shift_along_a_b_c_A": [0.26, 0.04, 0.04], "vacancies'_and_guest_anions'_sites": [{"what": "S", "bonded_sites": ["Hf", "Hf", "Hf", "Hf"]}, {"what": "S", "bonded_sites": ["Hf", "Hf", "Hf", "Hf"]}], "effective_polar_frequency_per_cm": 254, "ions'_part_of_the_permittivity_33": {"linear": 26.3, "between fields of ±1 MV/cm": 26.4}}}, "monoclinic (P2₁/c)": {"mean_static_permittivity": {"r²SCAN+rVV10": 18.4, "r²SCAN": 18.8, "PBEsol": 19.4, "LDA": 18.5, "HSE06": 18.0}, "static_permittivity's_principal_values": {"r²SCAN+rVV10": [15.3, 19.1, 20.8], "r²SCAN": [15.6, 19.6, 21.3], "PBEsol": [16.0, 20.1, 22.1], "LDA": [15.2, 19.2, 21.2], "HSE06": [15.2, 18.6, 20.2]}, "mean_optical_permittivity": {"r²SCAN+rVV10": 4.81, "r²SCAN": 4.77, "PBEsol": 5.22, "LDA": 5.26, "HSE06": 4.47}, "Hill_bulk_and_shear_moduli_GPa": {"r²SCAN+rVV10": [188, 104]}, "gap_eV": {"r²SCAN+rVV10": 3.26, "r²SCAN": 3.24, "PBEsol": 2.71, "LDA": 2.62, "HSE06": 4.08}, "lattice_constants_A": {"r²SCAN+rVV10": [5.215, 5.107, 5.241], "r²SCAN": [5.251, 5.132, 5.242], "PBEsol": [5.226, 5.111, 5.235], "LDA": [5.171, 5.063, 5.198], "HSE06": [5.257, 5.144, 5.237]}, "what_explains_them_in_r²SCAN+rVV10": {"angles_deg": [90.0, 90.0, 98.9], "volume_per_cation_site_A3": 34.48, "density_g_per_cm3": 10.185, "by_element": {"Hf": {"coordination": 6.7, "bond_A": 2.136, "bader_charge_e": 2.71, "mean_born_charge_e": 5.16, "shift_against_O_pm_per_MV_per_cm": 0.52}, "O": {"coordination": 3.4, "bond_A": 2.133, "bader_charge_e": -1.36, "mean_born_charge_e": -2.6}, "S": {"coordination": 3.5, "bond_A": 2.496, "bader_charge_e": -1.16, "mean_born_charge_e": -1.91, "shift_against_O_pm_per_MV_per_cm": 0.07}}, "vacancies'_and_guest_anions'_sites": [{"what": "S", "bonded_sites": ["Hf", "Hf", "Hf"]}, {"what": "S", "bonded_sites": ["Hf", "Hf", "Hf"]}], "effective_polar_frequency_per_cm": 333, "ions'_part_of_the_permittivity_33": {"linear": 14.2, "between fields of ±1 MV/cm": 14.2}}}}, "changes": {"from": "HfO2, stress-free", "the polar phase's mean static permittivity": {"r²SCAN+rVV10": 1.0, "r²SCAN": 1.1, "PBEsol": 0.9, "LDA": 0.8, "HSE06": 0.9, "methods_agree_on_the_sign": "yes"}, "the polar phase's e33, in C/m²": {"r²SCAN+rVV10": -0.13, "r²SCAN": -0.14, "PBEsol": -0.11, "LDA": -0.12, "HSE06": -0.14, "methods_agree_on_the_sign": "yes"}, "the polar phase's d33 with its plane clamped, in pm/V": {"r²SCAN+rVV10": -0.76, "r²SCAN": -0.71, "PBEsol": -0.68, "LDA": -0.73, "HSE06": -0.73, "methods_agree_on_the_sign": "yes"}, "the tetragonal phase's mean static permittivity": {"r²SCAN+rVV10": -51.1, "r²SCAN": -91.2, "PBEsol": -54.9, "LDA": -28.0, "HSE06": -50.9, "methods_agree_on_the_sign": "yes"}, "the monoclinic phase's mean static permittivity": {"r²SCAN+rVV10": 1.1, "r²SCAN": 1.2, "PBEsol": 1.2, "LDA": 1.0, "HSE06": 1.0, "methods_agree_on_the_sign": "yes"}}, "r²SCAN+rVV10_structure_of_the_polar_phase": {"cell_A": [[10.524, 0.0, 0.0], [0.0, 10.109, 0.0], [0.0, 0.0, 10.114]], "fractional_positions": {"Hf": "0.9853 0.9951 0.0021; 0.9824 0.9937 0.4961; 0.0254 0.7873 0.7446; 0.0179 0.7573 0.2513; 0.9875 0.4842 0.0130; 0.9823 0.4952 0.5031; 0.0209 0.2576 0.7517; 0.0175 0.2597 0.2544; 0.7643 0.9900 0.7492; 0.7672 0.9879 0.2540; 0.7395 0.7637 0.0110; 0.7303 0.7532 0.5045; 0.7621 0.4453 0.7425; 0.7679 0.4922 0.2537; 0.7324 0.2545 0.0041; 0.7320 0.2521 0.4912; 0.4849 0.9900 0.0018; 0.4833 0.9925 0.4962; 0.5007 0.7684 0.7451; 0.5173 0.7590 0.2507; 0.4857 0.4942 0.9976; 0.4816 0.4929 0.4963; 0.5106 0.2561 0.7458; 0.5154 0.2604 0.2474; 0.2686 0.9979 0.7495; 0.2660 0.9923 0.2474; 0.2345 0.7587 0.9992; 0.2333 0.7595 0.4945; 0.2649 0.4947 0.7507; 0.2675 0.4929 0.2496; 0.2373 0.2604 0.0016; 0.2334 0.2610 0.4999", "O": "0.8751 0.8593 0.8800; 0.8827 0.8585 0.6245; 0.8671 0.8512 0.3770; 0.8850 0.8568 0.1289; 0.8057 0.5713 0.5369; 0.9408 0.5836 0.3097; 0.8203 0.5898 0.0683; 0.8716 0.3401 0.8818; 0.8791 0.3354 0.6205; 0.8694 0.3526 0.3748; 0.8815 0.3516 0.1292; 0.9372 0.0862 0.8127; 0.8110 0.0830 0.5606; 0.9337 0.0886 0.3169; 0.8156 0.0863 0.0676; 0.6180 0.8977 0.8779; 0.6249 0.9017 0.6251; 0.6187 0.8948 0.3761; 0.6328 0.8978 0.1284; 0.5536 0.6690 0.5529; 0.6858 0.6646 0.3118; 0.5692 0.6630 0.0660; 0.6151 0.3880 0.8735; 0.6256 0.3886 0.6165; 0.6161 0.3947 0.3710; 0.6347 0.3966 0.1230; 0.6862 0.1639 0.8112; 0.5631 0.1613 0.5630; 0.6839 0.1604 0.3118; 0.5646 0.1613 0.0665; 0.3679 0.8602 0.8748; 0.3762 0.8603 0.6199; 0.3675 0.8573 0.3713; 0.3839 0.8537 0.1233; 0.4349 0.5916 0.8163; 0.3120 0.5898 0.5659; 0.4350 0.5882 0.3136; 0.3172 0.5885 0.0645; 0.3687 0.3567 0.8736; 0.3811 0.3595 0.6246; 0.3666 0.3561 0.3735; 0.3843 0.3572 0.1233; 0.4358 0.0890 0.8190; 0.3187 0.0953 0.5706; 0.4342 0.0906 0.3151; 0.3163 0.0882 0.0673; 0.1241 0.9066 0.8765; 0.1349 0.9037 0.6210; 0.1175 0.8975 0.3720; 0.1328 0.8941 0.1235; 0.1940 0.6754 0.8115; 0.0634 0.6743 0.5483; 0.1893 0.6648 0.3111; 0.0684 0.6593 0.0658; 0.1247 0.3911 0.8841; 0.1348 0.3924 0.6266; 0.1178 0.3974 0.3779; 0.1343 0.3935 0.1303; 0.1872 0.1642 0.8180; 0.0667 0.1606 0.5672; 0.1844 0.1612 0.3188; 0.0672 0.1636 0.0691", "S": "0.9609 0.5646 0.7797; 0.7058 0.6691 0.7854"}}, "notes_on_the_results": {"doubts": ["In every method the tetragonal cell has distorted with the cell's own period, and only 28 to 31% of the Hf and Zr that could have eight bonds keep them. That can halve its permittivity."]}, "run_times": ["one phase's search with PET-MAD, and its r²SCAN+rVV10 relaxations in our DFT code, 6 runs (96 atoms): 784 to 6,123 s each on 8 vCPUs (AMD EPYC, Intel Xeon).", "r²SCAN+rVV10 relaxations and responses to fields and strains, for 3 phases, in our DFT code (96 atoms): 4,686 s on 16 vCPUs (AMD EPYC).", "the phases relaxed again in r²SCAN, in our DFT code, with steps from PET-MAD (96 atoms): 254 s on 8 vCPUs (Intel Xeon).", "r²SCAN relaxations and responses to fields and strains, for 3 phases, in our DFT code (96 atoms): 2,891 s on 16 vCPUs (AMD EPYC).", "the phases relaxed again in PBEsol, in our DFT code, with steps from PET-MAD (96 atoms): 160 s on 8 vCPUs (Intel Xeon).", "PBEsol relaxations and responses to fields and strains, for 3 phases, in our DFT code (96 atoms): 1,699 s on 16 vCPUs (AMD EPYC).", "the phases relaxed again in LDA, in our DFT code, with steps from PET-MAD (96 atoms): 258 s on 8 vCPUs (Intel Xeon).", "LDA relaxations and responses to fields and strains, for 3 phases, in our DFT code (96 atoms): 2,602 s on 16 vCPUs (AMD EPYC).", "HSE06 relaxations and responses to fields and strains, for 3 phases, in our DFT code (96 atoms): 529 s on one H100."]}